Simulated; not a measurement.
{"formula": "CsHg2TiI8", "space_group": "P-1", "property": "orbital make-up of the electronic states", "method": {"name": "r²SCAN+U+rVV10 (U = 1.4 eV on Ti), with Löwdin's projections of the states", "program": "our DFT code", "known_error": "In our tests on eleven compounds of Cr to Ni, VASP's U, which acts on other orbitals than our DFT code's, gave the d states 1 to 9 points more of the valence edge, in one made the lowest empty state another band's, and moved the d states' centre up by up to 0.4 eV and the anion's p down by up to 0.6 in the five where those were compared, while another choice of orbitals often changes a share by 10 to 60% of itself."}, "notes": ["Our DFT code projects the states on free atoms' orbitals, made orthogonal by Löwdin's method, and our own script averages over energy, so counts and shares are approximate.", "A shell's centre is the mean energy of the middle 80% of its filled states, over all its element's atoms, and its marks are the means around their 10% and 90% points. Its count includes its share of the bonds, so a formally empty shell has one too.", "Energies are from the valence-band top, and states are counted down to −17 eV. A shell may have gaps between its marks, so its centre is a mean and needn't be a level. Weight in a distant band can pull a mark far out, and the centre too.", "The U lowers the filled states of the shell that it acts on and raises the empty ones, so these figures depend on its size.", "The shares of the highest filled and the lowest empty state are means over any states that are degenerate with them. Those within 0.3 eV can differ, since a flatter band nearby can outweigh that state.", "The rest of the states lies in shells that aren't named, such as most elements' outer s, or in no orbital, as between the atoms. Most metals' empty p shells aren't projected on, so their neighbours' counts and shares take in part of that weight.", "The empty d shell of Cs isn't projected on, so the other atoms' shares take in part of that weight.", "These states are calculated without spin–orbit coupling, which would split Cs 5p, Hg 5d and I 5p.", "The remaining notes are on the crystal's structure and ground state.", "In our tests on five chlorides and bromides, the gap in r²SCAN with a U was up to 1.5 eV too narrow.", "With spin–orbit coupling a gap in r²SCAN+U+rVV10 is usually too narrow, so it needn't be nearer the real one than the gap without.", "r²SCAN+U+rVV10 can choose the wrong magnetic order, or give one to a crystal that really has none.", "A U can give moments to a compound with one d electron that really has none, as it does the metal SrVO₃, and VO₂, whose ions really pair."], "caution": "The crystal's structure or ground state is in some doubt; see the notes after the results.", "values": {"filled_shells": {"Cs 5p": {"electrons_per_atom": 6.0, "centre_eV": -7.74, "lower_mark_eV": -7.8, "upper_mark_eV": -7.7}, "Hg 5d": {"electrons_per_atom": 10.0, "centre_eV": -6.46, "lower_mark_eV": -6.7, "upper_mark_eV": -5.8}, "Ti 3d": {"electrons_per_atom": 2.6, "centre_eV": -1.49, "lower_mark_eV": -4.0, "upper_mark_eV": -0.1}, "I 5p": {"electrons_per_atom": 5.4, "centre_eV": -1.71, "lower_mark_eV": -3.6, "upper_mark_eV": -0.5}}, "shares_within_0.3_eV_of_the_valence_band_top_percent": {"I 5p": 67, "Ti 3d": 30, "Hg 5d": 1, "the rest": 2}, "shares_within_0.3_eV_of_the_conduction_band_bottom_percent": {"Ti 3d": 71, "I 5p": 18, "the rest": 11}, "shares_of_the_highest_filled_state_percent": {"I 5p": 54, "Ti 3d": 44, "Hg 5d": 1, "the rest": 1}, "shares_of_the_lowest_empty_state_percent": {"Ti 3d": 46, "I 5p": 25, "the rest": 29}}, "structure": {"cell": {"a": 7.23, "b": 7.821, "c": 9.603, "alpha": 108.34, "beta": 98.81, "gamma": 88.06}, "sites": [["Cs", "1a", 0, 0, 0], ["Hg", "2i", 0.4562, 0.5154, 0.2133], ["Ti", "1g", 0, 0.5, 0.5], ["I", "2i", 0.0597, 0.5247, 0.2151], ["I", "2i", 0.1789, 0.8245, 0.6331], ["I", "2i", 0.3355, 0.2958, 0.523], ["I", "2i", 0.4993, 0.7733, 0.0371]], "relaxed_in": "r²SCAN+U+rVV10 (U = 1.4 eV on Ti)", "starting_structure": "a calculated one from the Alexandria database"}, "ground_state": {"method": "r²SCAN+U+rVV10", "program": "our DFT code", "energy_above_hull_meV_per_atom": 43, "magnetic_order": "antiferromagnetic"}, "notes_on_the_results": {"notes": ["The highest energy at which Cs 5p holds most of the states is −7.68 eV, and the next band begins 0.90 eV above that.", "The remaining notes are on the crystal's structure and ground state.", "The spins lie 7.2 Å or more apart and hardly couple, so they would be paramagnetic at all but the lowest temperatures.", "The electrons with a U may settle in several states, and this is the lowest that a search found in this cell.", "The ground state's band edges weren't searched for again with spin–orbit coupling, so its gap with that may be too wide."]}, "run_times": {"this_property": ["Our DFT code, r²SCAN+U+rVV10 single point with density of states (24 atoms, 36 k-points, 240-point k-mesh for the density of states, spin-polarised): 7.7 min on 16 vCPUs (Intel Xeon)."]}}